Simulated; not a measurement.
{"formula": "Ba2Ca2SbAsO", "space_group": "I4mm", "property": "relaxed structure and formation energy", "method": {"name": "r²SCAN+rVV10", "program": "dft", "known_error": "On compounds with a large volume per atom in our tests, it missed measured formation enthalpies by 0.06 eV per atom and volumes by 1.7% on average. Its competing phases and elements may have used any of our builds. Put on one zero, their energies agreed within 0.13 meV per atom in nine of ten, but about one magnetic run in fifty ended in another state."}, "notes": ["A learned potential took the relaxation's first steps, and DFT finished it. No distortion of lower symmetry was looked for, except any that an order of spins or orbitals brings, so the crystal may be unstable against one.", "The values with spin–orbit coupling rest on a further run, with no atom moved. All the others leave it out.", "The hull is built from a list of measured and predicted phases of these elements, in the same method. Most of those were relaxed by a learned potential and then loosely by DFT, which in a few left the potential's cell as it was.", "A label such as Ba1 counts that element's sites, in the structure's order.", "Our list of phases has no other structure of this formula, so none was compared.", "Without spin–orbit coupling, a narrow gap in r²SCAN+rVV10 of a compound of Sb, Te, Hg or Tl can be too wide as well as too narrow.", "With spin–orbit coupling a gap in r²SCAN+rVV10 is usually too narrow, so it needn't be nearer the real one than the gap without."], "structure": {"cell": {"a": 4.783, "c": 17.33}, "sites": [["Ba", "2a", 0, 0, 0], ["Ba", "2a", 0, 0, 0.3365], ["Ca", "4b", 0, 0.5, 0.1602], ["Sb", "2a", 0, 0, 0.7908], ["As", "2a", 0, 0, 0.5398], ["O", "2a", 0, 0, 0.1581]], "relaxed_in": "r²SCAN+rVV10", "before_relaxation": {"source": "a calculated one from the Open Quantum Materials Database", "space_group": "I4mm", "cell": {"a": 4.809, "c": 17.516}, "sites": [["Ba", "2a", 0, 0, 0], ["Ba", "2a", 0, 0, 0.3358], ["Ca", "4b", 0, 0.5, 0.1607], ["Sb", "2a", 0, 0, 0.7914], ["As", "2a", 0, 0, 0.541], ["O", "2a", 0, 0, 0.1593]]}}, "values": {"formation_energy_eV_per_atom": -1.951, "energy_above_hull_meV_per_atom": 8, "cohesive_energy_eV_per_atom": 4.46, "band_gap_eV": 0.7, "gap_is_direct": true, "least_direct_gap_eV": 0.7, "density_g_per_cm3": 4.75, "volume_Å3_per_atom": 28.32, "magnetic_order": "none", "formation_energy_with_spin_orbit_eV_per_atom": -1.952, "band_gap_with_spin_orbit_eV": 0.53, "least_direct_gap_with_spin_orbit_eV": 0.53, "dimensions_of_bonding": 3, "is_polar": true, "nearest_neighbours_Å": {"Ca–O": 2.39, "Ba–O": 2.74, "Ca–As": 3.17, "Ca–Sb": 3.29}, "neighbours": {"Ba1": "1 O at 2.74 Å, 4 As at 3.45 Å and 1 Sb at 3.62 Å", "Ba2": "1 O at 3.09 Å, 4 Sb at 3.47 Å and 1 As at 3.52 Å", "Ca": "2 O at 2.39 Å (178° apart), 2 As at 3.17 Å and 2 Sb at 3.29 Å [CaO₂As₂, with angles of 89, 98 and 178°]", "Sb": "4 Ca at 3.29 Å and 5 Ba (4 at 3.47 and 1 at 3.62 Å)", "As": "4 Ca at 3.17 Å and 5 Ba (4 at 3.45 and 1 at 3.52 Å)", "O": "4 Ca at 2.39 Å and 2 Ba at 2.74 and 3.09 Å [OCa₄Ba₂ octahedron, uneven bonds]"}, "shortest_distances_of_other_pairs_Å": {"Ca–Ca": 3.38, "Ba–Ca": 3.66}, "lowest_mixture_of_other_formulas": [{"formula": "Ba2Ca2As2O", "space_group": "I4/mmm", "share_of_atoms": 0.5, "formation_energy_eV_per_atom": -1.998, "structure_is_from": "Alexandria"}, {"formula": "Ba2Ca2Sb2O", "space_group": "I4/mmm", "share_of_atoms": 0.5, "formation_energy_eV_per_atom": -1.92, "structure_is_from": "OQMD"}], "energy_above_that_mixture_meV_per_atom": 8}, "notes_on_the_results": {"notes": ["Through its 4 As and 1 O, Ba1 shares faces with 4 Ca, edges with 4 Ba, and corners with 9 Ba (Ba–As/O–Ba 78 to 180°) and 8 Ca. Through its 1 As and 1 O, Ba2 shares corners with 5 Ba (Ba–As/O–Ba 78 to 180°) and 8 Ca. Through its 2 As and 2 O, Ca shares faces with 2 Ba, edges with 4 Ca, and corners with 8 Ba and 4 Ca (Ca–As/O–Ca 98 to 178°). That count leaves out Sb.", "The formation energy is relative to bcc Ba, fcc Ca, rhombohedral Sb, grey As and O₂ molecules.", "No moments survive from a start with parallel spins.", "The band gap is direct, at the zone-boundary point k = (0, 0, 1). Here k is in the reciprocal axes of the conventional cell."]}, "run_times": {"relaxation_and_ground_state": ["The learned potential PET-MAD, first guess at the structure, which DFT may not use (7 atoms): 12 s on 4 vCPUs (AMD EPYC).", "r²SCAN+rVV10 single point, 3 runs (7 atoms): from 10 s (64 k-points) to 16 s (243 k-points) on 4 vCPUs (AMD EPYC), summing to 37 s.", "r²SCAN+rVV10 relaxation (7 atoms, 100 k-points, 5 steps): 19 s on 4 vCPUs (AMD EPYC).", "r²SCAN+rVV10 single point with band energies, 6 runs (7 atoms, 147 k-points): from 11 s (bands at 3 k-points) to 25 s (bands at 66 k-points) on 4 vCPUs (AMD EPYC), summing to 83 s.", "r²SCAN+rVV10+SOC single point with band energies (7 atoms, 64 k-points, bands at 6 k-points): 19 s on 4 vCPUs (AMD EPYC).", "r²SCAN+rVV10+SOC single point with band energies (7 atoms, 64 k-points, with a search for the band edges over many further k-points): 16 s on 16 vCPUs (AMD EPYC).", "Together these used 16 vCPU-minutes."]}}